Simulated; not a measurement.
{"title": "First ligand exchange, on TiN(111), with a full layer of NH in the places of the next N: TiI₄ binds at N–H and loses I as HI", "sort": "first ligand exchange", "process": "Steps of this sort occur in a precursor's half-cycle of atomic layer deposition. These molecules and this surface are one of many combinations that were calculated for comparison, and need not be a working process.", "equation": "N–H* + TiI₄ → N–TiI₃* + HI", "notation": "A star marks what is bound to the surface.", "surface": "TiN(111), with a full layer of NH in the places of the next N", "molecules": ["TiI₄, titanium tetraiodide", "HI, hydrogen iodide"], "series": [{"series": "on several surfaces: TiI₄ binds at X–H and loses I as HI", "what_changes": "the surface", "here": "TiN(111), with a full layer of NH in the places of the next N"}, {"series": "on TiN(111), with a full layer of NH in the places of the next N: TiL₄ binds at N–H and loses L as HL", "what_changes": "the ligand L", "here": "I"}], "method": {"slab": "The slab was cut from the bulk crystal, with 7 atomic layers, of which 4 are Ti. The lowest 3 are held at the bulk's places. A held layer of O covers its back. The cell has r²SCAN+rVV10's own lattice constants. The full, ordered layer is an idealised ending. For this record DFT relaxed all but the 48 held atoms of the slab's 120 (Ti₄₈N₄₈H₁₂O₁₂), in a periodic cell of 10.35 by 10.35 Å at 120° (0.93 nm²) that is 30 Å high.", "dft": "Plane-wave PAW DFT in our DFT code, with a cutoff of 540 eV (around which the plane waves fade out), a 3×3 mesh of k-points shifted from Γ by 0.5 and 0.5 of a step, Gaussian smearing of 0.2 eV and a dipole correction. Each gas is one molecule in a box, at the same cutoff. Structures were converged on r²SCAN+rVV10's own forces, to 0.03 eV/Å unless a doubt says otherwise, by our optimiser, in which a learned potential only chooses the next point. Each energy is then a single point with a search for lower electronic states, magnetic ones included. The values in rev-vdW-DF2 and RPBE are such single points on r²SCAN+rVV10's structures, and not those methods' own minima or saddles. RPBE has no dispersion term, so can put a state that dispersion binds, as it does a large adsorbed molecule, far too high.", "search": "Paths were searched with the potential PET-MAD (PET-MAD-S 1.6, learned from r²SCAN without spin), with D3(BJ) added. From 8 choices of reacting atoms it relaxed 201 poses with the bonds half made, tried to climb from 23 of them to saddles, and drove the bonds from 20 other starts, and found 30 paths, repeats included. The choices were of these sorts: at an NH bonded to three Ti, with that group's own hydrogen; at an NH bonded to three Ti, with the proton of a neighbour, an NH bonded to three Ti; at an NH bonded to three Ti, with that group's own hydrogen, from a start that also touches an NH bonded to three Ti. A second learned potential made 143 further searches for saddles and relaxed 200 poses of the adsorbed gas. The path that is given began as the second potential's proposal. 5 of the lowest paths were then tried in DFT. The record gives one that runs downhill from the gas if there is one, and otherwise the lowest, preferring those without side reactions. A lower path, or another reaction altogether, may exist. Any barrier between the gas and the path's start wasn't searched for in DFT.", "zero_point_terms": "They are harmonic, from the vibrations of 14 atoms at and around the reacting bonds, with all the others held. Each is for r²SCAN+rVV10's own states, and needn't suit a method whose value is between others.", "warnings": "The optimiser's points go through the program's interface for dynamics, which can warn of a trajectory's energy whenever the search jumps to an unrelated structure. A real change of electronic state at a given structure shows against its single point, and is then listed as a doubt."}, "known_errors": ["This sort of step missed our check against measurements. Against 4 measured apparent activation energies, of silanes with silica's OH and of water with Al–CH₃, with zero-point terms added, r²SCAN+rVV10 was off by 0.27 eV on average (31% of their mean size), and too low in 2. On the same structures the error was 0.26 eV (30%) in HSE06-D3(BJ), 0.28 eV (33%) in rev-vdW-DF2, 0.48 eV (56%) in RPBE. Of 5 differences over 0.3 eV between those cases, r²SCAN+rVV10 had the right sign in 3, and was off by 0.45 eV (55%) on average. One reference was measured in supercritical CO₂, and one is our slope through two measured rates. No barrier of a metal precursor, or on a nitride, was checked. As a rough test of energies, one molecule's ligand exchanges in r²SCAN+rVV10 released this share of a whole cycle's measured heat, which includes the film's condensation: 72% for Al₂O₃.", "In 97 random steps of this kind, searched with one potential, a second search with twice the tries found a path more than 0.1 eV lower, or one with no barrier, in 16, where barriers averaged 0.9 eV. Three slower ones hadn't ended, and neither search can find a mechanism that wasn't among its routes.", "On our structures, mostly of non-metals, VASP's single points repeated 133 of r²SCAN+rVV10's barriers to 0.008 eV on average (1% of their mean size), and 159 reaction energies to 0.012 eV (1%). A finer k-mesh moved such values by under 0.01 eV on average (under 1%), and by 0.17 eV at most.", "Energies are electronic ones, extrapolated to no smearing, with no zero-point, thermal or entropy terms and no spin–orbit coupling. They hold for this slab and coverage, and the slab's size wasn't varied for this case."], "doubts": ["Some of these results are doubtful; see the notes after them."], "reacting_bonds": {"site_and_mechanism": "at an NH bonded to three Ti, with the proton of a neighbour, an NH bonded to three Ti", "bonds_to_form": ["H104–I122", "Ti121–N97"], "bonds_to_break": ["N103–H104"], "pairs_that_the_search_drew_together": ["H98–N103"], "bonds_free_to_break_or_stay": ["Ti121–I122", "N97–H98"]}, "outcome": "No saddle was found. The atoms were dragged into the product's bonding, and fell out of it when they were let go. So as far as it was followed, the step needs only the rise to the products apart. The rest of the way to the gas wasn't calculated.", "values": [{"quantity": "rise with no saddle", "definition": "The energy of the products apart less that of the path's start. r²SCAN+rVV10 found no saddle on the way. The other methods didn't test for one.", "eV": {"r²SCAN+rVV10": 1.1, "rev-vdW-DF2": 1.07, "RPBE": 0.4}, "agreement": "The slab's 2 methods with dispersion span 0.03 eV, or 3% of r²SCAN+rVV10's value.", "zero_point_term_to_add_eV": {"r²SCAN+rVV10": -0.12}}, {"quantity": "largest rise", "definition": "Each method's own largest rise from one state to a later one, between the reactants and the products, among the states that it calculated. In r²SCAN+rVV10 it's from the path's start to the products apart.", "eV": {"r²SCAN+rVV10": 1.1, "rev-vdW-DF2": 1.07, "RPBE": 0.88}, "agreement": "The slab's 2 methods with dispersion span 0.03 eV, or 3% of r²SCAN+rVV10's value.", "zero_point_term_to_add_eV": {"r²SCAN+rVV10": -0.12}}, {"quantity": "reaction energy", "definition": "The energy of the products apart less that of the reactants apart. It's negative where the step releases energy. The surface after was relaxed from this path's end, and may not be in its lowest form.", "eV": {"r²SCAN+rVV10": -0.53, "rev-vdW-DF2": -0.42, "RPBE": 0.88}, "agreement": "The slab's 2 methods with dispersion agree on the sign, and span 0.11 eV, or 21% of r²SCAN+rVV10's value. RPBE, without dispersion, has the opposite sign to r²SCAN+rVV10.", "zero_point_term_to_add_eV": {"r²SCAN+rVV10": -0.14}}, {"quantity": "reaction energy to the lowest product found", "definition": "The same equation's energy, to the lowest product of a separate search over sites and conformers, which a learned potential proposed and DFT relaxed. No path to that product was calculated. This case's series take this value. Its route or site, before it relaxed: at an NH bonded to three Ti, with the proton of a neighbour, an NH bonded to three Ti. In it N95 is bonded to Ti121, Ti81, Ti82 and Ti78; N97 is bonded to H98, Ti79, Ti82, Ti83 and Ti121; Ti121 is bonded to N95, N91, N97, I124, I125 and I122.", "eV": {"r²SCAN+rVV10": -1.21, "rev-vdW-DF2": -1.1, "RPBE": 0.19}, "agreement": "The slab's 2 methods with dispersion agree on the sign, and span 0.11 eV, or 9% of r²SCAN+rVV10's value. RPBE, without dispersion, has the opposite sign to r²SCAN+rVV10."}], "states": {"about": "All of these are r²SCAN+rVV10's, unless a key names another method. An atom's number is its place in the cell, and a bonded neighbour is any atom within about 1.3 times the sum of the covalent radii, which at a saddle can be a mere contact. Energies count from the surface before the step, with any arriving gas far away. Stiff vibrations are the harmonic ones above 1300 cm⁻¹, of the atoms around the reacting bonds alone. Where a molecule has no bound empty level, its LUMO is a state of its box. The dipole is the whole cell's, and is positive where its positive end is on top.", "in_order": [{"state": "the surface before the step", "is": "a minimum", "lengths_Å": {"N103–H104": 1.01, "H98–N103": 3.16, "N97–H98": 1.01}, "stiff_vibrations_per_cm": [3509, 3510], "bonded_neighbours_Å": {"N97": "H98 1.01, Ti82 2.03, Ti79 2.03, Ti83 2.03", "H98": "N97 1.01", "N103": "H104 1.01, Ti82 2.03, Ti84 2.03, Ti73 2.03", "H104": "N103 1.01"}, "bader_charges_e": {"N97": -1.45, "H98": 0.35, "N103": -1.45, "H104": 0.35}, "work_function_eV": 2.49, "dipole_e_Å": 1.76}, {"state": "the arriving gas", "is": "a molecule of TiI₄", "lengths_Å": {"Ti121–I122": 2.54}, "bonded_neighbours_Å": {"Ti121": "I125 2.54, I123 2.54, I124 2.54, I122 2.54", "I122": "Ti121 2.54"}, "bader_charges_e": {"Ti121": 1.68, "I122": -0.42}, "homo_lumo_gap_eV": {"r²SCAN+rVV10": 2.63}}, {"state": "the path's start", "is": "a minimum", "energy_eV": -1.63, "lengths_Å": {"H104–I122": 2.47, "Ti121–N97": 2.13, "N103–H104": 1.05, "H98–N103": 2.69, "Ti121–I122": 6.15, "N97–H98": 1.03}, "stiff_vibrations_per_cm": [2919, 3263], "bonded_neighbours_Å": {"N97": "H98 1.03, Ti83 2.07, Ti79 2.10, Ti121 2.13, Ti82 2.16", "H98": "N97 1.03", "N103": "H104 1.05, Ti73 2.00, Ti82 2.01, Ti84 2.01", "H104": "N103 1.05", "Ti121": "N99 2.13, N97 2.13, N93 2.14, I124 2.75, I123 2.75, I125 2.75", "I122": "none"}, "bader_charges_e": {"N97": -1.57, "H98": 0.41, "N103": -1.48, "H104": 0.42, "Ti121": 1.9, "I122": -0.55, "sum over the atoms from the gas": -0.09}, "work_function_eV": 6.1, "dipole_e_Å": -0.1, "other_bonds_since_the_reactants": "N93–Ti121 and N99–Ti121 formed"}, {"state": "the path's end", "is": "no minimum, but the point to which the atoms were dragged", "energy_eV": -0.83, "lengths_Å": {"H104–I122": 1.62, "Ti121–N97": 2.08, "N103–H104": 2.93, "H98–N103": 2.68, "Ti121–I122": 6.12, "N97–H98": 1.03}, "other_bonds_since_the_reactants": "N93–Ti121 and N99–Ti121 formed"}, {"state": "the surface after the step", "is": "a minimum", "lengths_Å": {"Ti121–N97": 2.07, "H98–N103": 2.67, "N97–H98": 1.03}, "stiff_vibrations_per_cm": [3266], "bonded_neighbours_Å": {"N97": "H98 1.03, Ti121 2.07, Ti83 2.08, Ti79 2.12, Ti82 2.17", "H98": "N97 1.03", "N103": "Ti73 1.89, Ti84 1.90, Ti82 1.93", "Ti121": "N93 2.07, N97 2.07, N99 2.09, I125 2.81, I124 2.81, I123 2.82"}, "bader_charges_e": {"N97": -1.57, "H98": 0.41, "N103": -1.39, "Ti121": 1.91}, "work_function_eV": 5.56, "dipole_e_Å": 0.18, "other_bonds_since_the_reactants": "N93–Ti121 and N99–Ti121 formed"}, {"state": "the leaving gas", "is": "a molecule of HI", "lengths_Å": {"H104–I122": 1.61}, "stiff_vibrations_per_cm": [2320], "bonded_neighbours_Å": {"H104": "I122 1.61", "I122": "H104 1.61"}, "bader_charges_e": {"H104": -0.06, "I122": 0.06}, "homo_lumo_gap_eV": {"r²SCAN+rVV10": 5.62}}]}, "structures": {"about": "Positions in Å of the reacting groups and the atoms that hold them, with the vacuum along +z. The slab is periodic in its plane, so two bonded atoms may be printed a cell apart. The minima and saddles are r²SCAN+rVV10's.", "the path's start": "Ti73 6.04 7.47 14.30; Ti79 0.85 7.44 14.27; Ti82 3.47 5.97 14.28; Ti83 3.48 8.97 14.27; Ti84 0.86 13.45 14.30; N93 0.07 8.93 15.46; N97 2.57 7.54 15.46; H98 2.87 6.99 16.28; N99 2.53 10.41 15.46; N103 5.18 5.99 15.33; H104 5.39 5.97 16.36; Ti121 1.73 8.96 16.81; I122 6.89 5.97 18.32; I123 0.06 10.45 18.41; I124 3.85 9.66 18.41; I125 1.26 6.77 18.41", "the surface after the step": "Ti73 6.01 7.42 14.39; Ti79 0.84 7.43 14.25; Ti82 3.48 5.97 14.31; Ti83 3.48 8.96 14.25; Ti84 0.83 13.50 14.40; N93 0.07 8.94 15.46; N97 2.57 7.55 15.47; H98 2.88 6.98 16.28; N99 2.53 10.41 15.46; N103 5.15 5.99 15.28; Ti121 1.72 8.96 16.73; I123 0.02 10.47 18.41; I124 3.84 9.68 18.42; I125 1.23 6.78 18.42"}, "notes_on_the_results": {"doubts": ["The path's start is a minimum at -1.63 eV in r²SCAN+rVV10, in which Ti121–I122 parted already. No saddle was located for that, and the path covers only the way on from there.", "In the path's start the molecule comes within 2.7 Å of its periodic image, so the values are those of a crowded layer.", "This path's product lies 0.7 eV above the lowest that was found in r²SCAN+rVV10, so the rise to it is this path's alone, and the step's may be far lower."]}, "run_times": ["search for the step's paths with the learned potential PET-MAD and D3(BJ) (125 atoms): 4,362 s on 16 vCPUs (AMD EPYC).", "first guesses at the step's saddles with the learned potential PET-MAD and D3(BJ) (125 atoms): 415 s on 16 vCPUs (AMD EPYC).", "searches for saddles and their ends with a learned potential, and not DFT, 3 runs (125 atoms): 18 to 459 s each on one shared H100.", "turning groups about their bonds, with no energies: 3 s on 4 vCPUs (AMD EPYC).", "relaxations with a learned potential, and not DFT, 2 runs (123 to 125 atoms): 15 to 36 s each on one shared H100.", "checks of the proposed structures with the learned potential PET-MAD and D3(BJ), 2 runs (125 atoms): 40 to 380 s each on 8 vCPUs (AMD EPYC, Intel Xeon).", "r²SCAN+rVV10 relaxation in our DFT code, with the learned potential PET-MAD choosing the steps, 8 runs (120 to 125 atoms): 204 to 457 s each on 16 vCPUs (AMD EPYC, Intel Xeon).", "r²SCAN+rVV10 single point in our DFT code, with a search for lower electronic states, 10 runs (120 to 125 atoms): 736 to 4,461 s each on 16 vCPUs (AMD EPYC, Intel Xeon).", "r²SCAN+rVV10 relaxation of a molecule in our DFT code, with the learned potential PET-MAD choosing the steps, 2 runs (2 to 5 atoms): 23 to 42 s each on 8 vCPUs (Intel Xeon).", "r²SCAN+rVV10 single point of a molecule in our DFT code, with a search for lower electronic states, 2 runs (2 to 5 atoms): 31 to 99 s each on 8 vCPUs (AMD EPYC 9755, Intel Xeon).", "r²SCAN+rVV10 search for saddles and their ends in our DFT code, with the learned potential PET-MAD choosing the steps (125 atoms): 9,255 s on 16 vCPUs (Intel Xeon).", "r²SCAN+rVV10 relaxation in our DFT code, with the learned potential PET-MAD choosing the steps, 3 runs (125 atoms): 629 to 1,643 s each on 32 vCPUs (AMD EPYC, Intel Xeon).", "r²SCAN+rVV10 single point in our DFT code, with a search for lower electronic states, 3 runs (125 atoms): 1,070 to 1,775 s each on 32 vCPUs (AMD EPYC, Intel Xeon).", "search for the lowest product with the learned potential PET-MAD and D3(BJ) (125 atoms): 446 s on 16 vCPUs (AMD EPYC).", "rev-vdW-DF2 single point in our DFT code, with a search for lower electronic states, 2 runs (120 to 123 atoms): 381 to 492 s each on 16 vCPUs (AMD EPYC).", "RPBE single point in our DFT code, with a search for lower electronic states, 2 runs (120 to 123 atoms): 455 to 944 s each on 16 vCPUs (AMD EPYC, Intel Xeon Platinum 8488C).", "rev-vdW-DF2 single point of a molecule in our DFT code, with a search for lower electronic states, 2 runs (2 to 5 atoms): 19 to 26 s each on 8 vCPUs (AMD EPYC 9755, Intel Xeon).", "RPBE single point of a molecule in our DFT code, with a search for lower electronic states, 2 runs (2 to 5 atoms): 11 to 14 s each on 8 vCPUs (AMD EPYC 9755, Intel Xeon).", "rev-vdW-DF2 single points on 2 structures in our DFT code, with a search for lower electronic states (125 atoms): 1,332 s on 16 vCPUs (Intel Xeon).", "RPBE single points on 2 structures in our DFT code, with a search for lower electronic states (125 atoms): 766 s on 16 vCPUs (AMD EPYC).", "r²SCAN+rVV10 force constants by finite differences in our DFT code, 3 runs (120 to 125 atoms): 2,349 to 3,771 s each on 16 vCPUs (AMD EPYC, Intel Xeon 6975P-C).", "r²SCAN+rVV10 force constants by finite differences in our DFT code, 2 runs (2 to 5 atoms): 42 to 229 s each on 8 vCPUs (Intel Xeon)."]}